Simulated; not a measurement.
{"material": "a (001) superlattice of anatase TiO₂ and SnO₂, with 2 and 1 planes of cations in turn, stress-free", "wanted": "its permittivity, soft modes and gap, as a capacitor's dielectric", "series": ["a (001) superlattice of anatase TiO₂ and SnO₂, stress-free: the number of planes of each changes", "a (001) superlattice of anatase TiO₂ and another oxide, with 2 and 1 planes of cations in turn, stress-free: that oxide changes", "a (hkl) superlattice of anatase TiO₂ and SnO₂, with 2 and 1 planes of cations in turn, stress-free: the layers' plane changes"], "method": "Plane-wave PAW DFT in VASP 6.6.1 (a patched build, r10), at 0 K and without spin, in a neutral periodic cell, Ti₈Sn₄O₂₄. It has a cutoff of 600 eV, mostly the GW potentials, a correction for Pulay stress, and 16 k-points, moved a quarter of a step off Γ. The learned potential PET-MAD searched for distortions from 34 shaken starts, and PBEsol relaxed its lowest minimum. Each functional relaxed the atoms and the lattice itself, and went on downhill wherever a vibration at Γ was unstable, alone or with a strain, whose stiffness was taken from the learned potential. So only distortions with this cell's period were tried. Force constants are by central differences: along all 105 directions in PBEsol, and along the soft and polar ones (22 in r²SCAN+rVV10 and 22 in the LDA) in the others, with PBEsol's between the rest. Optical permittivities and Born charges are by perturbation theory, which VASP doesn't have for meta-GGAs. So each permittivity that is labelled r²SCAN+rVV10 has that functional's structure and forces, but PBEsol's optical part and Born charges on that structure. For fields of 1 MV/cm, the atoms are relaxed at fixed strain under the field's forces on their zero-field Born charges, with the symmetry that the field leaves. Gaps are on a finer mesh through Γ. A hybrid's is for the r²SCAN+rVV10 structure, as PBEsol's gap there plus the hybrid's change from it on a coarse mesh. The dielectric-dependent hybrid is PBE0 with its share of exact exchange set to 1 over PBEsol's mean optical permittivity there.", "definitions": "Permittivities are relative and at fixed strain, for one domain with classical ions at 0 K, and have no part from moving walls, hopping defects or carriers. a, b and c are the conventional axes of the ideal anatase structure, as this cell deforms them. Where it shears them, values along a, b and c are along the three perpendicular directions that lie nearest to them. A mean is a third of the trace. A numerical range is for every force constant being 0.1 eV/Å² stiffer or softer, and a permittivity is given as over a value where a direction that carries a dipole is too flat to resolve. The permittivity between two fields is the change in electric displacement over the change in field, each applied to the relaxed cell. An axis's soft mode is the lowest transverse vibration that gives at least a tenth of the ions' permittivity along it, or else the one that gives most. Where several give about a tenth, a slight change in the forces can change which that is. A negative frequency is an imaginary one. A polar distortion is one that allows a polarisation which the ions on their ideal sites wouldn't, and may be only a dopant's off-centring. Shifts are from the nearest ideal sites, less the anions' mean shift. Their polarisation has no part from the electrons, and includes that of the atoms that move around a dopant or vacancy, which isn't ferroelectricity. Space groups hold within 0.012 Å, and coordinations are Hoppe's effective ones. A cell's framework is the bonds of the cations on Ti's sites, up to 1.3 times each one's mean length. The cell counts as its phase while it keeps most of the ideal framework's bonds, gains few others, and keeps roughly its shape, so it may be tilted, distorted, or rebuilt around a dopant.", "known_errors": ["Against measurements, where the first method is judged by marks that were set beforehand. In these checks alone, a cell with any polar distortion counts as having a 1/ε of 0, since none of the measured crystals is ferroelectric.", "1/ε of rutile, anatase, SnO₂ and GeO₂ at room temperature, in r²SCAN+rVV10, PBEsol and the LDA: 7 values are off by a mean 27%, 31% and 21%, or with signs −23%, −31% and −19% (mark 20%). That misses.", "1/ε of rutile, titanates and BaZrO₃ under 50 K, in r²SCAN+rVV10, PBEsol and the LDA: 6 values are off by a mean 32%, 49% and 31%, or with signs −27%, −49% and −2.7% (mark 20%). That misses.", "1/ε between undoped oxides or their axes, in r²SCAN+rVV10, PBEsol and the LDA: 20 changes are off by 23%, 24% and 26% of their mean size (mark 50%); the sign is right in 20, 20 and 20 of 20 (mark 80%). That passes. Scored again afterwards, with each polar cell's own permittivity: 20 changes are off by 24%, 26% and 26% of their mean size; the sign is right in 20, 19 and 20 of 20.", "SrTiO₃'s permittivity between ±1 MV/cm at room temperature, from a fit that is probably extrapolated, and which of two directions in rutile a field lowers more, in r²SCAN+rVV10, PBEsol and the LDA: 1 value is off by 39%, 54% and 17%, or with signs 39%, 54% and 17% (mark 30%); the sign is right in 1, 1 and 1 of 1 (mark 100%). That misses.", "Undoped oxides' soft modes at room temperature, in r²SCAN+rVV10, PBEsol and the LDA: 11 values are off by a mean 17%, 27% and 15%, or with signs −14%, −27% and −9% (mark 15%). That misses.", "Undoped oxides' lattice constants at room temperature, in r²SCAN+rVV10, PBEsol and the LDA: 12 values are off by a mean 0.2%, 0.3% and 1.2%, or with signs −0.2%, −0.3% and −1.2% (mark 0.5%). That passes.", "Undoped oxides' optical permittivity, which for the first method is PBEsol's on its structure, in r²SCAN+rVV10, PBEsol and the LDA: 7 values are off by a mean 15%, 16% and 15%, or with signs 15%, 16% and 15% (mark 10%). That misses.", "Undoped oxides' gaps, mostly optical ones, in HSE06, the dielectric-dependent hybrid, r²SCAN+rVV10, PBEsol and the LDA: 18 values are off by a mean 8%, 6%, 29%, 42% and 40%, or with signs −2.6%, 3.0%, −29%, −42% and −40% (mark 10%); 11 changes are off by 38%, 20%, 38%, 48% and 43% of their mean size (mark 50%); the sign is right in 10, 11, 10, 9 and 10 of 11 (mark 80%). That passes.", "No superlattice has a check against measurements.", "A ferroelectric cell's permittivity is that of one frozen domain. So a dopant or strain that makes it more polar can lower it here, and yet raise it at room temperature, by bringing the Curie point nearer. No such permittivity has a check against measurements.", "A finer k-mesh moved a soft mode's force constant by up to 0.1 eV/Å² in rutile, anatase and SrTiO₃, which is about 3% of a permittivity of 100, and 30% of one of 1,000. Equivalent axes can differ by as much. Four cases were repeated whole on finer meshes, which moved their gaps by under 1%.", "In the first 63 repeats in Quantum ESPRESSO, with other potentials, PBEsol's 1/ε differed by a median 3%. Soft crystals differed more: KTaO₃'s permittivity was about 330 here and 2,500 there, and BaO's 109 and 75.", "The learned potential slightly favours polar forms. Of the first 135 cells that were searched again from another seed, two ended lower, by 1 and 4 meV per formula unit. "], "static_permittivity_normal_to_the_layers": {"r²SCAN+rVV10": 16.4, "PBEsol": 16.7, "LDA": 16.0}, "static_permittivity_along_a_b_c": {"r²SCAN+rVV10": [59.4, 59.4, 16.4], "PBEsol": [68.7, 68.7, 16.7], "LDA": [49.7, 49.7, 16.0]}, "mean_static_permittivity": {"r²SCAN+rVV10": 45.1, "PBEsol": 51.4, "LDA": 38.5}, "optical_permittivity_along_a_b_c": {"PBEsol on the r²SCAN+rVV10 structure": [5.87, 5.87, 5.44], "PBEsol": [5.86, 5.86, 5.46], "LDA": [5.86, 5.86, 5.41]}, "normal to the layers": {"static_permittivity's_numerical_range": {"r²SCAN+rVV10": [16.3, 16.5], "PBEsol": [16.6, 16.8], "LDA": [16.0, 16.1]}, "permittivity_between_fields_of_±1_MV_per_cm": {"r²SCAN+rVV10": 16.4, "PBEsol": 16.7, "LDA": 16.0}, "polarisation_gained_in_each_field_uC_per_cm2": {"r²SCAN+rVV10": [1.36, 1.36], "PBEsol": [1.39, 1.39], "LDA": [1.33, 1.33]}, "energy_stored_in_each_field_J_per_cm3": {"r²SCAN+rVV10": [0.68, 0.68], "PBEsol": [0.7, 0.7], "LDA": [0.66, 0.66]}}, "soft_mode_along_a_b_c_per_cm": {"r²SCAN+rVV10": [121, 121, 399], "PBEsol": [109, 109, 392], "LDA": [130, 130, 406]}, "its_share_of_the_ions'_permittivity": {"r²SCAN+rVV10": [0.49, 0.49, 0.88], "PBEsol": [0.55, 0.55, 0.81], "LDA": [0.42, 0.42, 0.79]}, "the_cell's_lowest_and_highest_optical_vibration_per_cm": {"PBEsol": [46, 796]}, "gap_eV": {"r²SCAN+rVV10": 2.6, "PBEsol": 2.22, "LDA": 2.21, "HSE06": 3.75, "dielectric-dependent hybrid": 3.79}, "dielectric-dependent_hybrid's_share_of_exact_exchange": 0.175, "space_group": {"r²SCAN+rVV10": "I4_1/amd", "PBEsol": "I4_1/amd", "LDA": "I4_1/amd"}, "a_b_c_A": {"r²SCAN+rVV10": [3.824, 3.824, 9.948], "PBEsol": [3.82, 3.82, 10.027], "LDA": [3.789, 3.789, 9.952]}, "angles_deg": {"r²SCAN+rVV10": [90.0, 90.0, 90.0], "PBEsol": [90.0, 90.0, 90.0], "LDA": [90.0, 90.0, 90.0]}, "volume_per_formula_unit_A3": {"r²SCAN+rVV10": 36.37, "PBEsol": 36.58, "LDA": 35.72}, "mean_polar_shift_of_Ti_along_a_b_c_A": {"r²SCAN+rVV10": [0.0, 0.0, 0.0], "PBEsol": [0.0, 0.0, 0.0], "LDA": [0.0, 0.0, 0.0]}, "what_explains_them_in_r²SCAN+rVV10": {"by_element": {"Ti": {"mean_bond_A": 1.961, "shortest_bond_A": 1.949, "coordination": 6.0, "largest_shift_A": 0.08, "mean_PBEsol_born_charge_along_a_b_c_e": [6.44, 6.44, 5.16]}, "Sn": {"mean_bond_A": 2.027, "shortest_bond_A": 1.993, "coordination": 5.8, "largest_shift_A": 0.0, "mean_PBEsol_born_charge_along_a_b_c_e": [4.01, 4.01, 5.0]}, "O": {"largest_shift_A": 0.15, "mean_PBEsol_born_charge_along_a_b_c_e": [-2.81, -2.81, -2.55]}}, "framework's_bonds": {"ideal": 72, "lost": 0, "new": 0}, "valence_edge": {"over_the_mean_potential_at_the_oxygen_cores_eV": 122.31, "elements'_shares": {"O": 0.96}}, "conduction_edge": {"over_the_mean_potential_at_the_oxygen_cores_eV": 124.91, "elements'_shares": {"Ti": 0.98}}}, "changes": {"from": "anatase TiO₂, stress-free", "1000 over the mean static permittivity": {"r²SCAN+rVV10": 1.2, "PBEsol": 0.2, "LDA": 3.6, "methods_agree_on_the_sign": "too close to tell"}, "the gap, in eV": {"r²SCAN+rVV10": 0.05, "PBEsol": 0.08, "LDA": 0.1, "HSE06": 0.06, "dielectric-dependent hybrid": 0.29, "methods_agree_on_the_sign": "yes"}}, "r²SCAN+rVV10_structure": {"cell_A": [[3.824, 3.824, 0.0], [3.824, -3.824, 0.0], [-1.912, -1.912, -14.922]], "fractional_positions": {"Ti": "0.1694 0.7500 0.8388; 0.1694 0.5000 0.3388; 0.9973 0.2500 0.4945; 0.6694 0.2500 0.8388; 0.6694 0.0000 0.3388; 0.9973 0.0000 0.9945; 0.4973 0.7500 0.4945; 0.4973 0.5000 0.9945", "Sn": "0.3333 0.0000 0.6667; 0.3333 0.2500 0.1667; 0.8333 0.5000 0.6667; 0.8333 0.7500 0.1667", "O": "0.4320 0.5000 0.8640; 0.1022 0.7500 0.7044; 0.2347 0.7500 0.9694; 0.1022 0.5000 0.2044; 0.0645 0.2500 0.6289; 0.2347 0.5000 0.4694; 0.9320 0.0000 0.8640; 0.6022 0.2500 0.7044; 0.7347 0.2500 0.9694; 0.4048 0.0000 0.8097; 0.2618 0.0000 0.5237; 0.6022 0.0000 0.2044; 0.2618 0.2500 0.0237; 0.4048 0.2500 0.3097; 0.7347 0.0000 0.4694; 0.0645 0.0000 0.1289; 0.4320 0.7500 0.3640; 0.5645 0.7500 0.6289; 0.9048 0.5000 0.8097; 0.7618 0.5000 0.5237; 0.9320 0.2500 0.3640; 0.7618 0.7500 0.0237; 0.9048 0.7500 0.3097; 0.5645 0.5000 0.1289"}}, "run_times": ["a search with the learned potential PET-MAD, 3 runs (24 to 36 atoms): 56 to 134 s each on 16 vCPUs (AMD EPYC, Intel Xeon).", "PBEsol relaxation in VASP, 2 runs (36 atoms): 643 to 1,181 s each on 32 vCPUs (AMD EPYC, Intel Xeon).", "PBEsol forces on displaced atoms in VASP, 3 runs (36 atoms): 892 to 1,362 s each on 32 vCPUs (AMD EPYC, Intel Xeon).", "r²SCAN+rVV10 relaxation in VASP (36 atoms): 2,059 s on 32 vCPUs (AMD EPYC).", "PBEsol permittivity and Born charges by perturbation theory in VASP, 2 runs (36 atoms): 2,413 to 3,166 s each on 32 vCPUs (AMD EPYC).", "r²SCAN+rVV10 forces on displaced atoms in VASP, 4 runs (36 atoms): 763 to 2,185 s each on 32 vCPUs (AMD EPYC, Intel Xeon).", "r²SCAN+rVV10 relaxation under constant forces in VASP (36 atoms): 1,526 s on 32 vCPUs (AMD EPYC).", "r²SCAN+rVV10 levels on a fine mesh in VASP (36 atoms): 416 s on 32 vCPUs (AMD EPYC).", "PBEsol relaxation under constant forces in VASP (36 atoms): 282 s on 32 vCPUs (Intel Xeon).", "PBEsol levels on a fine mesh in VASP, 2 runs (36 atoms): 262 to 356 s each on 32 vCPUs (AMD EPYC).", "LDA relaxation in VASP (36 atoms): 545 s on 32 vCPUs (AMD EPYC).", "LDA forces on displaced atoms in VASP, 2 runs (36 atoms): 1,185 to 1,255 s each on 32 vCPUs (AMD EPYC).", "LDA permittivity and Born charges by perturbation theory in VASP (36 atoms): 3,153 s on 32 vCPUs (AMD EPYC).", "LDA relaxation under constant forces in VASP (36 atoms): 465 s on 32 vCPUs (AMD EPYC).", "LDA levels on a fine mesh in VASP (36 atoms): 200 s on 32 vCPUs (AMD EPYC).", "HSE06 single point in VASP, 3 runs (24 to 36 atoms): 485 to 1,534 s each on 32 vCPUs (AMD EPYC, Intel Xeon).", "dielectric-dependent hybrid single point in VASP (36 atoms): 1,532 s on 32 vCPUs (Intel Xeon).", "PBEsol relaxation in VASP, 4 runs (24 atoms): 154 to 585 s each on 16 vCPUs (AMD EPYC, Intel Xeon).", "PBEsol forces on displaced atoms in VASP, 2 runs (24 atoms): 558 to 758 s each on 16 vCPUs (AMD EPYC).", "r²SCAN+rVV10 relaxation in VASP, 3 runs (24 atoms): 640 to 1,258 s each on 16 vCPUs (AMD EPYC, Intel Xeon).", "PBEsol permittivity and Born charges by perturbation theory in VASP, 2 runs (24 atoms): 895 to 1,533 s each on 16 vCPUs (AMD EPYC).", "r²SCAN+rVV10 forces on displaced atoms in VASP, 3 runs (24 atoms): 772 to 898 s each on 16 vCPUs (AMD EPYC, Intel Xeon).", "LDA relaxation in VASP, 2 runs (24 atoms): 190 to 320 s each on 16 vCPUs (AMD EPYC, Intel Xeon).", "LDA forces on displaced atoms in VASP, 2 runs (24 atoms): 302 to 532 s each on 16 vCPUs (AMD EPYC).", "PBEsol levels on a fine mesh in VASP, 2 runs (24 atoms): 229 to 258 s each on 16 vCPUs (AMD EPYC, Intel Xeon)."]}